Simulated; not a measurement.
{"formula": "UO2Br2·3H2O", "space_group": "P2_1/c", "property": "effective masses", "method": {"name": "r²SCAN+rVV10 without spin–orbit coupling or phonons, as the bare bands' conductivity masses, averaged over each edge's carriers at 300 K", "program": "The DFT code and BoltzTraP2 26.3.1"}, "notes": ["A carrier's mass is the harmonic mean over directions.", "The distance to the next band is the least at one k-point, among the states within 0.1 eV of the edge.", "A density-of-states mass gives the effective density of states at 300 K, and can lie under the conductivity mass where a band isn't parabolic.", "Values are capped at 50 mₑ. A heavier mass is only rough, and the interpolation's noise can make it far too light.", "In reality an actinide's 5f bands are much changed by spin–orbit coupling and by correlation, which are left out, so the figures for any edge that is made of them are only a rough guide.", "Coordinates of k are in the reciprocal axes of the conventional cell.", "The remaining notes are on the crystal's structure and ground state.", "Where empty 5f levels set the gap, that in r²SCAN+rVV10 can be far narrower than a hybrid functional's, and we haven't tested it against measurement.", "With spin–orbit coupling a gap in r²SCAN+rVV10 is usually too narrow, so it needn't be nearer the real one than the gap without."], "structure": {"cell": {"a": 9.506, "b": 6.407, "c": 12.786, "beta": 91.19}, "sites": [["U", "4e", 0.244, 0.087, 0.4197], ["O", "4e", 0.0912, 0.2355, 0.4421], ["O", "4e", 0.1423, 0.7635, 0.9166], ["O", "4e", 0.2038, 0.5589, 0.0949], ["O", "4e", 0.3626, 0.2173, 0.0535], ["O", "4e", 0.4005, 0.5599, 0.9038], ["H", "4e", 0.0466, 0.7001, 0.3948], ["H", "4e", 0.2039, 0.6343, 0.383], ["H", "4e", 0.1642, 0.6964, 0.1072], ["H", "4e", 0.2523, 0.516, 0.1596], ["H", "4e", 0.3126, 0.1403, 0.1077], ["H", "4e", 0.4535, 0.2365, 0.5822], ["Br", "4e", 0.1369, 0.0185, 0.2071], ["Br", "4e", 0.3731, 0.0703, 0.8102]], "relaxed_in": "r²SCAN+rVV10", "starting_structure": "a calculated one from the Materials Project"}, "values": {"electron_mass_mₑ": "over 50", "electron_masses_by_direction_mₑ": {"at 5° from c": "over 50", "along b": "over 50", "at 5° from the normal to the bc plane": "over 50"}, "electron_density_of_states_mass_mₑ": "over 50", "conduction_bottom_at": "zone-boundary point k = (0.5, 0, 0)", "distance_to_the_next_conduction_band_eV": 0.0, "hole_mass_mₑ": 42, "hole_masses_by_direction_mₑ": {"normal to the bc plane": 30, "along b": 32, "along c": "over 50"}, "hole_density_of_states_mass_mₑ": 20, "effective_density_of_valence_states_at_300_K_per_cm3": 2.3e+21, "valence_top_at": "Γ", "distance_to_the_next_valence_band_eV": 0.0}, "ground_state": {"method": "r²SCAN+rVV10", "program": "dft", "energy_above_hull_meV_per_atom": 0, "magnetic_order": "none"}, "notes_on_the_results": {"notes": ["The conduction band comes within 0.02 eV of its bottom at Γ too.", "Electrons, whose edge lies at the zone-boundary point k = (0.5, 0, 0): 290 mₑ at 5° from c, 500 along b and 1200 at 5° from the normal to the bc plane, with a harmonic mean of 480. Their band comes within 0.02 eV of that edge at Γ, where the gap counts as direct. Their density-of-states mass, with all bands and valleys, is 58 mₑ. Two bands meet at the edge, to within 5 meV.", "Holes, whose edge lies at Γ: 30.5 mₑ normal to the bc plane, 32.3 along b and 120 along c, with a harmonic mean of 41.6. Their density-of-states mass, with all bands and valleys, is 20.2 mₑ. At the edge's own wavevector, the next band lies 0.02 eV lower. Among the states within 0.1 eV of the edge, that vertical distance falls to zero.", "The interpolation failed our checks on a uniform k-mesh of 80 points, so these masses are from one of 192, with any finer points near the band edges."], "on_the_method": {"known_error": "We have no test on crystals of molecules or on bands as narrow as its electrons' and holes', whose masses depend strongly on the functional, and whose real carriers often hop as small polarons."}}, "run_times": {"this_property": ["r²SCAN+rVV10 single point with band energies, 10 runs (56 atoms, 12 k-points): from 6 s (bands at 1 k-point) to 3.1 min (bands at 320 k-points) on 16 vCPUs, summing to 11 min.", "BoltzTraP2, band interpolation and Boltzmann transport, 2 runs (56 atoms, 28 bands): 6 s (37 irreducible k-points) and 6 s (297 irreducible k-points) on 4 vCPUs (Intel Xeon).", "Together these used 2.8 vCPU-hours."]}}